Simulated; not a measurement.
{"formula": "Ni3IrGa", "space_group": "P2_1/c", "property": "magnetic ground state among collinear orders", "method": {"name": "r²SCAN", "program": "dft", "known_error": "On metals of V to Ni other than oxides and halides in our tests, it told rightly whether a magnet has a net moment or is an antiferromagnet in 82 of 96, made strong magnets' net moments 14% too large on average, and gave moments to 13 of 22 that have no magnetic order. Its competing phases and elements may have used any of our builds. Put on one zero, their energies agreed within 0.13 meV per atom in nine of ten, but about one magnetic run in fifty ended in another state."}, "notes": ["The moments are spins alone, and a site's is that within a sphere whose radius is about 0.4 of its atom's shortest bond.", "A label such as Ni1 counts that element's sites, in the structure's order.", "The values with spin–orbit coupling rest on a further run, with no atom moved and the spins started along c. All the others leave it out.", "Moments that are too large can reverse the polarisation's sign, as they do in iron.", "In our tests r²SCAN made most magnetic metals' net moments too large, a few by over half. A weak moment can be several times too large, and even a large one may not be real."], "caution": "Some of these results are doubtful; see the notes after them.", "structure": {"cell": {"a": 6.268, "b": 5.13, "c": 8.516, "beta": 119.22}, "sites": [["Ni", "4e", -0.0011, 0.1236, 0.2497], ["Ni", "4e", 0.1976, 0.6188, 0.0444], ["Ni", "4e", 0.3978, 0.1307, 0.851], ["Ir", "4e", 0.1987, 0.1254, 0.0487], ["Ga", "4e", 0.3883, 0.6384, 0.8417]], "relaxed_in": "r²SCAN", "starting_structure": "a calculated one from the Alexandria database"}, "values": {"magnetic_order": "ferromagnetic", "kind_of_order_is_decided_in_this_method": true, "net_moment_μB_per_formula_unit": 1.81, "magnetisation_T": 0.35, "site_moments_μB": {"Ni1": 0.57, "Ni2": 0.45, "Ni3": 0.52, "Ir": 0.44}, "spin_polarisation_at_fermi_level_percent": -28, "with_spin_orbit": {"sizes_of_spin_moments_μB": {"Ni": {"from": 0.41, "to": 0.53}, "Ir": 0.39}, "net_spin_moment_μB_per_formula_unit": 1.65}, "without_it_on_the_same_k_points": {"sizes_of_spin_moments_μB": {"Ni": {"from": 0.44, "to": 0.57}, "Ir": 0.43}, "net_spin_moment_μB_per_formula_unit": 1.79}, "list_of_orders": [{"order": "parallel spins", "energy_meV_per_magnetic_atom": 0}, {"order": "spins opposed in none of the Ni2–Ni2 pairs at 2.52 Å, none of the Ir–Ni3 pairs at 2.57 Å, all of the Ni2–Ni3 pairs at 2.58 Å, all of the Ni3–Ni3 pairs at 2.59 Å and none of the Ni2–Ni3 pairs at 3.55 Å (0.3 μB on Ir)", "energy_meV_per_magnetic_atom": 7.9}, {"order": "spins opposed in none of the Ni2–Ni2 pairs at 2.52 Å, all of the Ir–Ni3 pairs at 2.57 Å, none of the Ni2–Ni3 pairs at 2.58 Å, none of the Ni3–Ni3 pairs at 2.59 Å and none of the Ni2–Ni3 pairs at 3.55 Å (0.2 μB on only 2/3 of the Ni and 0.2 μB on Ir)", "energy_meV_per_magnetic_atom": 17.9}]}, "ground_state": {"method": "r²SCAN", "program": "dft", "energy_above_hull_meV_per_atom": 56}, "notes_on_the_results": {"notes": ["By their coarse meshes of k-points, the list's energies can be several meV off.", "The polarisation is averaged over about 0.1 eV, and is negative since it favours the minority spin.", "This is the lowest state found from 46 collinear starts. The list's distances and energies, per Ni or Ir atom, are from rougher runs with fewer k-points, on the structure relaxed from parallel spins. With the two compared states relaxed and with the full k-points, the best other state lies 7.2 meV per Ni or Ir atom higher. The list leaves out further states, from +17.9 up."]}}